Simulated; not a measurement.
{"formula": "La2Ir3PtSn4", "space_group": "P-4m2", "property": "magnetic ground state among collinear orders", "method": {"name": "r²SCAN", "program": "dft", "known_error": "On metals with no moment on V to Ni or in an f shell in our tests, it told rightly whether a magnet has a net moment or is an antiferromagnet in 4 of 7, gave moments to 7 of 18 that have no magnetic order, and made weak magnets' moments several times too large. Its competing phases and elements may have used any of our builds. Put on one zero, their energies agreed within 0.13 meV per atom in nine of ten, but about one magnetic run in fifty ended in another state."}, "notes": ["The moments are spins alone, and a site's is that within a sphere whose radius is about 0.4 of its atom's shortest bond.", "A label such as Ir1 counts that element's sites, in the structure's order.", "The values with spin–orbit coupling rest on a further run, with no atom moved and the spins started along c. All the others leave it out."], "caution": "Some of these results are doubtful; see the notes after them.", "values": {"magnetic_order": "antiferromagnetic", "kind_of_order_is_decided_in_this_method": false, "net_moment_μB_per_formula_unit": 0.0, "site_moments_μB": {"Ir1": [0.19, -0.19]}, "with_spin_orbit": {"sizes_of_spin_moments_μB": {"Ir": {"from": 0.0, "to": 0.22}}}, "without_it_on_the_same_k_points": {"sizes_of_spin_moments_μB": {"Ir": {"from": 0.0, "to": 0.27}}}, "list_of_orders": [{"order": "spins opposed in all of the Ir1–Ir1 pairs at 4.51 Å and half at 10.89 Å", "energy_meV_per_magnetic_atom": -1.7}, {"order": "the ground state's order (spins opposed in all of the Ir1–Ir1 pairs at 4.51 Å and all at 10.89 Å)", "energy_meV_per_magnetic_atom": -1.0}, {"order": "spins opposed in none of the Ir1–Ir1 pairs at 4.51 Å and all at 10.89 Å", "energy_meV_per_magnetic_atom": -0.9}, {"order": "spins opposed in all of the Ir1–Ir1 pairs at 4.51 Å and none at 10.89 Å", "energy_meV_per_magnetic_atom": -0.9}, {"order": "parallel spins", "energy_meV_per_magnetic_atom": 0}]}, "structure": {"cell": {"a": 4.509, "c": 10.89}, "sites": [["La", "2g", 0, 0.5, 0.254], ["Ir", "1a", 0, 0, 0], ["Ir", "2g", 0, 0.5, 0.6316], ["Pt", "1b", 0.5, 0.5, 0], ["Sn", "1c", 0.5, 0.5, 0.5], ["Sn", "1d", 0, 0, 0.5], ["Sn", "2g", 0, 0.5, 0.8687]], "relaxed_in": "r²SCAN", "starting_structure": "a calculated one from the Alexandria database"}, "ground_state": {"method": "r²SCAN", "program": "dft", "energy_above_hull_meV_per_atom": 30}, "notes_on_the_results": {"notes": ["By their coarse meshes of k-points, the list's energies can be several meV off.", "In a separate calculation of its elastic constants at 0 K, a strain lowered the structure's energy, so it came out mechanically unstable. These values are for it undistorted.", "The magnetic order is undecided, since the lowest states are too close to rank with confidence. The values are for one of them. Spins are opposed in all of the Ir1–Ir1 pairs at 4.51 Å and in none at 6.38 Å. The spins form alternating (111) layers, 3.1 Å apart. DFT often gives a metal weak moments that the real one lacks, so this one's may not be real.", "This is the lowest state found from eight collinear starts. The list's distances and energies, per magnetic atom, are from rougher runs with fewer k-points, on the structure relaxed from parallel spins. With the full k-points, and relaxed only where that promised a gain, this state lies 0.8 meV per magnetic atom below parallel spins. Relaxing this order promised next to no gain, so its structure is the one to which the parallel start relaxed. The order that is lowest in the list ends 0.1 meV per magnetic atom above this one. The list leaves out the state without moments, which lies at +7.2. The atoms that count as magnetic here are 1/3 of the Ir."]}}